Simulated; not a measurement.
{"formula": "Y3Pt12Ga", "space_group": "P4/mmm", "property": "Bader charges", "method": {"name": "r²SCAN, with Bader's analysis of the density", "program": "our DFT code", "known_error": "In our tests on over 100 crystals, our DFT code's and VASP's mean charges of an element differed by 0.01 e in the median, and by about 0.3 e at most, in perchlorates, where our DFT code's match a calculation with all the electrons."}, "notes": ["Sites are numbered by element in the order of the structure's list, and are given only where an element's atoms differ by 0.05 e or more.", "A Bader charge is not an oxidation state: in a salt it's usually smaller, and in an alloy it also counts how the atoms share the space.", "Our own script averages the atoms' charges, and gives any maximum of the density on a bond between two like atoms of a non-metal or metalloid to those atoms.", "Electrons between the atoms, as in an electride, count as an atom's unless the density has a maximum there.", "The values leave out spin–orbit coupling."], "structure": {"cell": {"a": 4.068, "c": 16.087}, "sites": [["Y", "1a", 0, 0, 0], ["Y", "2g", 0, 0, 0.2561], ["Pt", "1c", 0.5, 0.5, 0], ["Pt", "1d", 0.5, 0.5, 0.5], ["Pt", "2h", 0.5, 0.5, 0.2579], ["Pt", "4i", 0, 0.5, 0.1286], ["Pt", "4i", 0, 0.5, 0.3865], ["Ga", "1b", 0, 0, 0.5]], "relaxed_in": "r²SCAN", "starting_structure": "a calculated one from the Alexandria database"}, "values": {"mean_charges_e": {"Y": 1.8, "Pt": -0.53, "Ga": 0.98}, "charges_of_unlike_sites_e": {"Pt1": -0.62, "Pt2": -0.26, "Pt3": -0.61, "Pt4": -0.6, "Pt5": -0.47}, "mean_basin_volumes_Å3": {"Y": 12.1, "Pt": 18.3, "Ga": 10.5}}, "ground_state": {"method": "r²SCAN", "program": "our DFT code", "energy_above_hull_meV_per_atom": 10, "magnetic_order": "none"}, "run_times": {"this_property": ["Our DFT code, r²SCAN single point with Bader charges (16 atoms, 768 k-points): 29 s on 16 vCPUs (Intel Xeon)."]}}